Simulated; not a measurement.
{"formula": "LaClF2", "space_group": "Cmcm", "property": "refractive index and optical absorption", "method": {"name": "r²SCAN by independent particles, moved to HSE06's gap, without excitons, local fields, phonons or spin–orbit coupling", "program": "dft", "known_error": "In our tests on 54 crystals with direct gaps over 1.2 eV, it missed the refractive index measured below the gap by 3% on average, while Abbe numbers were about a quarter too high, and absorption near the edge was often only half the measured."}, "notes": ["r²SCAN misplaces the f levels of La, so the transitions from or to them are unreliable.", "The onsets rest on HSE06's gap, which is too narrow in such halides, and leave out excitons, which lower a real edge and so take back part of that error. In our tests on five, that gap lay from 1.5 eV under the measured edge of absorption to 0.3 above it.", "The remaining notes are on the crystal's structure and ground state.", "The gap of a halide in r²SCAN is typically 25 to 35% too narrow, by our tests."], "values": {"refractive_index_at_long_wavelengths": 1.69, "electronic_permittivity": 2.84, "refractive_index_at_589_nm": 1.7, "refractive_index_at_589_nm_by_polarisation": {"along a": 1.7, "along b": 1.75, "along c": 1.66}, "birefringence_at_long_wavelengths": 0.081, "birefringence_at_589_nm": 0.088, "abbe_number": 62, "onset_of_direct_absorption_at_1_per_μm_eV": 6.92, "onset_above_band_gap_eV": 0.19, "onset_of_direct_absorption_at_10_per_μm_eV": 7.03, "direct_absorption_at_589_nm_per_μm": 0, "efficiency_of_an_ideal_solar_cell_0.5_μm_thick_by_direct_absorption_percent": 0.0}, "structure": {"cell": {"a": 4.023, "b": 10.323, "c": 7.182}, "sites": [["La", "4c", 0, 0.2312, 0.25], ["Cl", "4c", 0, 0.9483, 0.25], ["F", "8f", 0, 0.3198, 0.5653]], "relaxed_in": "r²SCAN", "starting_structure": "a calculated one, made by putting other elements into a structure from the Materials Project or the Crystallography Open Database and relaxing it with the learned potential PET-OMat"}, "ground_state": {"method": "r²SCAN", "program": "dft", "energy_above_hull_meV_per_atom": 4, "magnetic_order": "none"}, "notes_on_the_results": {"notes": ["Every transition is moved up by 1.80 eV, which makes the least direct gap 6.84 eV, as in HSE06. The band gap in HSE06 is 6.74 eV, and without phonons nothing is absorbed between the two.", "The transition across r²SCAN's least direct gap, at Γ, is forbidden or nearly so: its Kane energy 2|p|²/m is under 0.01 eV. The first transition at that point whose mean Kane energy is 1 eV or more lies 2.61 eV higher.", "The polarisations' onsets lie close together: their spread, from where one reaches 1 per μm to where all do, is 0.08 eV.", "Up to 14 eV, the mean ε₂, smoothed by 0.1 eV, has peaks of 1.6 at 7.8 eV, 6.0 at 9.7 eV and 3.4 at 11.4 eV."]}, "run_times": {"this_property": ["HSE06 single point with band energies (8 atoms, 45 k-points, bands at 8 k-points): 10 s on 16 vCPUs (AMD EPYC).", "r²SCAN single point with independent-particle optics (8 atoms, 120 k-points, 60-point k-mesh for the optics, 86 bands, k·p interpolation between the k-points): 27 s on 4 vCPUs (AMD EPYC).", "r²SCAN single point with independent-particle optics (8 atoms, 120 k-points, 1 k-point for the optics, 43 empty bands): 8 s on 4 vCPUs (AMD EPYC).", "Together these used 5.0 vCPU-minutes."]}}